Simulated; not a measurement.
{"material": "amorphous Nb₀.₇Hf₀.₃O₂.₀₁N₀.₂₂ on GaN", "family": "amorphous insulators on GaN and silicon carbide", "design": {"channel": "GaN", "host": "Nb", "guest": "Hf", "share": 0.3, "nitrogen": 0.1}, "what": "one periodic stack of amorphous Nb₀.₇Hf₀.₃O₂.₀₁N₀.₂₂ and GaN(0001), with two interfaces", "formula": "Ga120Hf10Nb23H18N129O73", "method": "Quenched from the melt with the learned potential PET-MAD, and partly relaxed in r²SCAN with the channel's inner planes held. The barriers use this stack's line-up, HSE06 edges for the channel, and dielectric-dependent PBE0 edges for the vibrating glass. The channel is two mirrored halves, whose backs are capped with hydrogen and face each other across a gap.", "check_against_measurements": {"summary": "Barriers for holes were compared with 18 photoemission values from three groups, mostly of simple oxides on GaN. A change of insulator within one group's values was 0.63 eV off, against 1.03 eV for predicting no change, but among the metal oxides alone it was hardly better than predicting no change. Barriers for electrons failed the same check (1.6 eV off, no better than no change), and oxynitrides, the interface's own dipole and the other properties are unchecked.", "properties": {"barrier for holes": {"bar": "missed, with an error in a change of 0.63 eV, where 0.5 was allowed and predicting no change gives 1.03", "least_change_taken_as_resolved": "0.65 eV"}}, "failed": {"barrier for electrons": "an error in a change of 1.63 eV, against a bar of 0.50 and 1.60 for predicting no change"}}, "known_limit": "Against 12 measured cases on GaN and SiC, ten of this method's conduction edges were within about 0.8 eV, as often high as low. MgO's was about 3 eV too low, and that of an oxide of Al and Ti 1.5 eV too high. So a change in the barrier for electrons between insulators was no better than predicting none.", "caveats": ["By our own rule, a cell is partly crystallised if its cations' strongest Bragg peak is over half a perfect crystal's. Glassy ones have 0.15 to 0.4 of it, and some lie between.", "The hybrid's gaps of these glasses can miss those of real films by about 2 eV either way. Silica's is 9.9 eV against a measured 8.9 (Afanas'ev and Stesmans, 2000), and MgO's barriers on GaN are 2.3 eV for holes and 0.1 for electrons, against a measured 1.2 and 2.8 (Supardan and colleagues, 2019)."], "quench_ps": 13.8, "partly_crystallised": false, "strongest_bragg_peak_of_the_cations": 0.312, "barriers_ev": {"electrons": 0.694, "holes": 0.592}, "r2scan_gap_at_one_k_point_ev": 2.375, "largest_force_left_ev_angstrom": 0.138, "structure_from_learned_potential": {"lattice_angstrom": [[9.567, 5.524, 0.0], [-9.567, 5.524, 0.0], [0.0, 0.0, 49.016]], "sites_fractional": [["Ga", 0.0018, 0.5016, 0.5726], ["Ga", 0.1656, 0.831, 0.5697], ["Ga", 0.0009, 0.0022, 0.5719], ["Ga", 0.1655, 0.3349, 0.5733], ["Ga", 0.3322, 0.6647, 0.5738], ["Ga", 0.3311, 0.1668, 0.5733], ["Ga", 0.5007, 0.5009, 0.5732], ["Ga", 0.6669, 0.8317, 0.5725], ["Ga", 0.502, 0.0051, 0.5747], ["Ga", 0.67, 0.3375, 0.5711], ["Ga", 0.832, 0.6653, 0.5683], ["Ga", 0.8327, 0.1683, 0.5715], ["N", 0.1688, 0.6657, 0.5589], ["N", 0.3356, 0.0022, 0.5596], ["N", 0.1669, 0.1688, 0.5599], ["N", 0.3321, 0.4988, 0.5597], ["N", 0.4997, 0.8359, 0.5615], ["N", 0.4989, 0.3323, 0.5605], ["N", 0.6638, 0.6663, 0.558], ["N", 0.8322, 0.9999, 0.5594], ["N", 0.6653, 0.167, 0.5593], ["N", 0.836, 0.4994, 0.5575], ["N", 0.0015, 0.8371, 0.5584], ["N", 0.9995, 0.3341, 0.5592], ["Ga", 0.1671, 0.6657, 0.5193], ["Ga", 0.3348, 0.0011, 0.5196], ["Ga", 0.167, 0.1674, 0.5197], ["Ga", 0.333, 0.4998, 0.5199], ["Ga", 0.4996, 0.8338, 0.5204], ["Ga", 0.4996, 0.3334, 0.5199], ["Ga", 0.6653, 0.6664, 0.5188], ["Ga", 0.833, 0.9997, 0.5195], ["Ga", 0.6661, 0.1662, 0.5194], ["Ga", 0.8341, 0.4993, 0.5185], ["Ga", 0.0006, 0.8345, 0.5187], ["Ga", 0.0003, 0.3337, 0.5195], ["N", 0.0, 0.5, 0.5064], ["N", 0.1667, 0.8333, 0.5064], ["N", 0.0, 0.0, 0.5064], ["N", 0.1667, 0.3333, 0.5064], ["N", 0.3333, 0.6667, 0.5064], ["N", 0.3333, 0.1667, 0.5064], ["N", 0.5, 0.5, 0.5064], ["N", 0.6667, 0.8333, 0.5064], ["N", 0.5, 0.0, 0.5064], ["N", 0.6667, 0.3333, 0.5064], ["N", 0.8333, 0.6667, 0.5064], ["N", 0.8333, 0.1667, 0.5064], ["Ga", 0.0, 0.5, 0.4664], ["Ga", 0.1667, 0.8333, 0.4664], ["Ga", 0.0, 0.0, 0.4664], ["Ga", 0.1667, 0.3333, 0.4664], ["Ga", 0.3333, 0.6667, 0.4664], ["Ga", 0.3333, 0.1667, 0.4664], ["Ga", 0.5, 0.5, 0.4664], ["Ga", 0.6667, 0.8333, 0.4664], ["Ga", 0.5, 0.0, 0.4664], ["Ga", 0.6667, 0.3333, 0.4664], ["Ga", 0.8333, 0.6667, 0.4664], ["Ga", 0.8333, 0.1667, 0.4664], ["N", 0.1667, 0.6667, 0.4534], ["N", 0.3333, 1.0, 0.4534], ["N", 0.1667, 0.1667, 0.4534], ["N", 0.3333, 0.5, 0.4534], ["N", 0.5, 0.8333, 0.4534], ["N", 0.5, 0.3333, 0.4534], ["N", 0.6667, 0.6667, 0.4534], ["N", 0.8333, 1.0, 0.4534], ["N", 0.6667, 0.1667, 0.4534], ["N", 0.8333, 0.5, 0.4534], ["N", 0.0, 0.8333, 0.4534], ["N", 1.0, 0.3333, 0.4534], ["Ga", 0.1667, 0.6667, 0.4135], ["Ga", 0.3333, 1.0, 0.4135], ["Ga", 0.1667, 0.1667, 0.4135], ["Ga", 0.3333, 0.5, 0.4135], ["Ga", 0.5, 0.8333, 0.4135], ["Ga", 0.5, 0.3333, 0.4135], ["Ga", 0.6667, 0.6667, 0.4135], ["Ga", 0.8333, 1.0, 0.4135], ["Ga", 0.6667, 0.1667, 0.4135], ["Ga", 0.8333, 0.5, 0.4135], ["Ga", 0.0, 0.8333, 0.4135], ["Ga", 1.0, 0.3333, 0.4135], ["N", 0.0, 0.5, 0.4004], ["N", 0.1667, 0.8333, 0.4004], ["N", 0.0, 0.0, 0.4004], ["N", 0.1667, 0.3333, 0.4004], ["N", 0.3333, 0.6667, 0.4004], ["N", 0.3333, 0.1667, 0.4004], ["N", 0.5, 0.5, 0.4004], ["N", 0.6667, 0.8333, 0.4004], ["N", 0.5, 0.0, 0.4004], ["N", 0.6667, 0.3333, 0.4004], ["N", 0.8333, 0.6667, 0.4004], ["N", 0.8333, 0.1667, 0.4004], ["Ga", 0.0, 0.5, 0.3605], ["Ga", 0.1667, 0.8333, 0.3605], ["Ga", 0.0, 0.0, 0.3605], ["Ga", 0.1667, 0.3333, 0.3605], ["Ga", 0.3333, 0.6667, 0.3605], ["Ga", 0.3333, 0.1667, 0.3605], ["Ga", 0.5, 0.5, 0.3605], ["Ga", 0.6667, 0.8333, 0.3605], ["Ga", 0.5, 0.0, 0.3605], ["Ga", 0.6667, 0.3333, 0.3605], ["Ga", 0.8333, 0.6667, 0.3605], ["Ga", 0.8333, 0.1667, 0.3605], ["N", 0.1667, 0.6667, 0.3474], ["N", 0.3333, 1.0, 0.3474], ["N", 0.1667, 0.1667, 0.3474], ["N", 0.3333, 0.5, 0.3474], ["N", 0.5, 0.8333, 0.3474], ["N", 0.5, 0.3333, 0.3474], ["N", 0.6667, 0.6667, 0.3474], ["N", 0.8333, 1.0, 0.3474], ["N", 0.6667, 0.1667, 0.3474], ["N", 0.8333, 0.5, 0.3474], ["N", 0.0, 0.8333, 0.3474], ["N", 1.0, 0.3333, 0.3474], ["H", 0.3333, 1.0, 0.3266], ["H", 0.1667, 0.1667, 0.3266], ["H", 0.3333, 0.5, 0.3266], ["H", 0.5, 0.8333, 0.3266], ["H", 0.6667, 0.6667, 0.3266], ["H", 0.6667, 0.1667, 0.3266], ["H", 0.8333, 0.5, 0.3266], ["H", 0.0, 0.8333, 0.3266], ["H", 1.0, 0.3333, 0.3266], ["Ga", 0.9956, 0.501, 0.0005], ["Ga", 0.169, 0.8348, 0.0016], ["Ga", 0.9994, 0.002, 0.9998], ["Ga", 0.1665, 0.3324, 0.9998], ["Ga", 0.3299, 0.6626, 0.001], ["Ga", 0.3304, 0.1656, 0.9999], ["Ga", 0.4996, 0.5028, 0.0001], ["Ga", 0.668, 0.8355, 0.9996], ["Ga", 0.4994, 0.0041, 0.0005], ["Ga", 0.6674, 0.3355, 0.0002], ["Ga", 0.8313, 0.6673, 0.0005], ["Ga", 0.8316, 0.1661, 0.9999], ["N", 0.1644, 0.6649, 0.014], ["N", 0.3344, 0.0033, 0.0143], ["N", 0.1661, 0.1671, 0.0133], ["N", 0.3316, 0.4978, 0.0139], ["N", 0.4979, 0.834, 0.0117], ["N", 0.4983, 0.3338, 0.0118], ["N", 0.6642, 0.6685, 0.0132], ["N", 0.8333, 0.0016, 0.0134], ["N", 0.6671, 0.1682, 0.0134], ["N", 0.8312, 0.5005, 0.0142], ["N", 0.0005, 0.8355, 0.0125], ["N", 0.9994, 0.334, 0.0119], ["Ga", 0.1663, 0.6661, 0.0533], ["Ga", 0.3339, 0.0009, 0.0534], ["Ga", 0.1667, 0.1667, 0.0529], ["Ga", 0.3331, 0.4993, 0.0532], ["Ga", 0.5, 0.8336, 0.0525], ["Ga", 0.4998, 0.3333, 0.0525], ["Ga", 0.6663, 0.667, 0.0529], ["Ga", 0.8336, 0.0003, 0.0529], ["Ga", 0.667, 0.1671, 0.053], ["Ga", 0.8332, 0.5, 0.0533], ["Ga", 1.0, 0.8338, 0.0527], ["Ga", 0.0001, 0.3334, 0.0525], ["N", 0.0, 0.5, 0.066], ["N", 0.1667, 0.8333, 0.066], ["N", 0.0, 0.0, 0.066], ["N", 0.1667, 0.3333, 0.066], ["N", 0.3333, 0.6667, 0.066], ["N", 0.3333, 0.1667, 0.066], ["N", 0.5, 0.5, 0.066], ["N", 0.6667, 0.8333, 0.066], ["N", 0.5, 0.0, 0.066], ["N", 0.6667, 0.3333, 0.066], ["N", 0.8333, 0.6667, 0.066], ["N", 0.8333, 0.1667, 0.066], ["Ga", 0.0, 0.5, 0.106], ["Ga", 0.1667, 0.8333, 0.106], ["Ga", 0.0, 0.0, 0.106], ["Ga", 0.1667, 0.3333, 0.106], ["Ga", 0.3333, 0.6667, 0.106], ["Ga", 0.3333, 0.1667, 0.106], ["Ga", 0.5, 0.5, 0.106], ["Ga", 0.6667, 0.8333, 0.106], ["Ga", 0.5, 0.0, 0.106], ["Ga", 0.6667, 0.3333, 0.106], ["Ga", 0.8333, 0.6667, 0.106], ["Ga", 0.8333, 0.1667, 0.106], ["N", 0.1667, 0.6667, 0.119], ["N", 0.3333, 1.0, 0.119], ["N", 0.1667, 0.1667, 0.119], ["N", 0.3333, 0.5, 0.119], ["N", 0.5, 0.8333, 0.119], ["N", 0.5, 0.3333, 0.119], ["N", 0.6667, 0.6667, 0.119], ["N", 0.8333, 1.0, 0.119], ["N", 0.6667, 0.1667, 0.119], ["N", 0.8333, 0.5, 0.119], ["N", 0.0, 0.8333, 0.119], ["N", 1.0, 0.3333, 0.119], ["Ga", 0.1667, 0.6667, 0.159], ["Ga", 0.3333, 1.0, 0.159], ["Ga", 0.1667, 0.1667, 0.159], ["Ga", 0.3333, 0.5, 0.159], ["Ga", 0.5, 0.8333, 0.159], ["Ga", 0.5, 0.3333, 0.159], ["Ga", 0.6667, 0.6667, 0.159], ["Ga", 0.8333, 1.0, 0.159], ["Ga", 0.6667, 0.1667, 0.159], ["Ga", 0.8333, 0.5, 0.159], ["Ga", 0.0, 0.8333, 0.159], ["Ga", 1.0, 0.3333, 0.159], ["N", 0.0, 0.5, 0.172], ["N", 0.1667, 0.8333, 0.172], ["N", 0.0, 0.0, 0.172], ["N", 0.1667, 0.3333, 0.172], ["N", 0.3333, 0.6667, 0.172], ["N", 0.3333, 0.1667, 0.172], ["N", 0.5, 0.5, 0.172], ["N", 0.6667, 0.8333, 0.172], ["N", 0.5, 0.0, 0.172], ["N", 0.6667, 0.3333, 0.172], ["N", 0.8333, 0.6667, 0.172], ["N", 0.8333, 0.1667, 0.172], ["Ga", 0.0, 0.5, 0.2119], ["Ga", 0.1667, 0.8333, 0.2119], ["Ga", 0.0, 0.0, 0.2119], ["Ga", 0.1667, 0.3333, 0.2119], ["Ga", 0.3333, 0.6667, 0.2119], ["Ga", 0.3333, 0.1667, 0.2119], ["Ga", 0.5, 0.5, 0.2119], ["Ga", 0.6667, 0.8333, 0.2119], ["Ga", 0.5, 0.0, 0.2119], ["Ga", 0.6667, 0.3333, 0.2119], ["Ga", 0.8333, 0.6667, 0.2119], ["Ga", 0.8333, 0.1667, 0.2119], ["N", 0.1667, 0.6667, 0.225], ["N", 0.3333, 1.0, 0.225], ["N", 0.1667, 0.1667, 0.225], ["N", 0.3333, 0.5, 0.225], ["N", 0.5, 0.8333, 0.225], ["N", 0.5, 0.3333, 0.225], ["N", 0.6667, 0.6667, 0.225], ["N", 0.8333, 1.0, 0.225], ["N", 0.6667, 0.1667, 0.225], ["N", 0.8333, 0.5, 0.225], ["N", 0.0, 0.8333, 0.225], ["N", 1.0, 0.3333, 0.225], ["H", 0.3333, 1.0, 0.2458], ["H", 0.1667, 0.1667, 0.2458], ["H", 0.3333, 0.5, 0.2458], ["H", 0.5, 0.8333, 0.2458], ["H", 0.6667, 0.6667, 0.2458], ["H", 0.6667, 0.1667, 0.2458], ["H", 0.8333, 0.5, 0.2458], ["H", 0.0, 0.8333, 0.2458], ["H", 1.0, 0.3333, 0.2458], ["O", 0.8803, 0.3678, 0.8181], ["O", 0.8983, 0.7291, 0.814], ["Nb", 0.6854, 0.1861, 0.6309], ["O", 0.3502, 0.5883, 0.8543], ["Nb", 0.8073, 0.9918, 0.9359], ["O", 0.2645, 0.8129, 0.7131], ["N", 0.6934, 0.0385, 0.9155], ["Hf", 0.395, 0.988, 0.8124], ["O", 0.5059, 0.627, 0.8013], ["O", 0.0023, 0.5741, 0.7007], ["O", 0.1822, 0.323, 0.9618], ["O", 0.9251, 0.6939, 0.6557], ["O", 0.504, 0.0473, 0.9629], ["O", 0.3247, 0.5156, 0.6558], ["Nb", 0.7807, 0.6165, 0.8448], ["O", 0.1657, 0.649, 0.6585], ["O", 0.9105, 0.7067, 0.8713], ["N", 0.0124, 0.5179, 0.6118], ["O", 0.9995, 0.0315, 0.9624], ["Hf", 0.8084, 0.3936, 0.6966], ["Nb", 0.8121, 0.9788, 0.7903], ["O", 0.7376, 0.8158, 0.7043], ["N", 0.6495, 0.6683, 0.8581], ["O", 0.2901, 0.3228, 0.9182], ["Nb", 0.72, 0.2994, 0.8339], ["O", 0.5041, 0.1144, 0.9131], ["Hf", 0.1581, 0.6597, 0.9418], ["O", 0.6926, 0.8656, 0.9627], ["O", 0.3009, 0.1327, 0.6115], ["Nb", 0.6913, 0.9397, 0.6818], ["O", 0.7901, 0.8434, 0.9112], ["O", 0.8126, 0.6485, 0.9642], ["O", 0.2912, 0.1123, 0.8166], ["O", 0.6574, 0.2697, 0.7633], ["Nb", 0.1678, 0.5035, 0.639], ["O", 0.6881, 0.3409, 0.9626], ["Nb", 0.0177, 0.7274, 0.7825], ["O", 0.1032, 0.9632, 0.8604], ["O", 0.4194, 0.8283, 0.8185], ["Nb", 0.5512, 0.6606, 0.7655], ["N", 0.8341, 0.6578, 0.6061], ["O", 0.7114, 0.1121, 0.6639], ["O", 0.7236, 0.4371, 0.8592], ["Nb", 0.6491, 0.6736, 0.8979], ["O", 0.4007, 0.953, 0.7697], ["Hf", 0.8208, 0.5229, 0.9382], ["O", 0.6388, 0.2443, 0.7125], ["O", 0.2414, 0.9323, 0.6622], ["Nb", 0.309, 0.9842, 0.6272], ["O", 0.3007, 0.1347, 0.9617], ["Nb", 0.1131, 0.9825, 0.8234], ["O", 0.7339, 0.8135, 0.767], ["Nb", 0.1481, 0.1505, 0.9351], ["O", 0.6491, 0.9984, 0.7154], ["O", 0.9884, 0.5219, 0.9628], ["O", 0.5006, 0.5101, 0.61], ["Nb", 0.1208, 0.7484, 0.6867], ["O", 0.9945, 0.1236, 0.9165], ["O", 0.9999, 0.8187, 0.7001], ["Hf", 0.4979, 0.6442, 0.6344], ["O", 0.6879, 0.684, 0.6565], ["O", 0.2079, 0.5442, 0.9158], ["Nb", 0.8682, 0.5345, 0.6273], ["O", 0.4728, 0.5068, 0.9625], ["O", 0.8117, 0.155, 0.9617], ["O", 0.0314, 0.3358, 0.6566], ["N", 0.4267, 0.7021, 0.748], ["N", 0.5068, 0.042, 0.6156], ["Nb", 0.5486, 0.032, 0.8813], ["Nb", 0.3334, 0.485, 0.9392], ["O", 0.7019, 0.9149, 0.8206], ["O", 0.7026, 0.1643, 0.8627], ["O", 0.1339, 0.3229, 0.6109], ["O", 0.6725, 0.8091, 0.6107], ["O", 0.2974, 0.6181, 0.9639], ["O", 0.8851, 0.293, 0.7218], ["O", 0.5382, 0.8161, 0.6643], ["Hf", 0.8399, 0.8145, 0.6288], ["O", 0.3334, 0.6432, 0.6117], ["Hf", 0.1036, 0.8208, 0.8884], ["O", 0.9835, 0.0021, 0.6106], ["Hf", 0.9745, 0.1663, 0.633], ["N", 0.7815, 0.102, 0.7709], ["O", 0.1827, 0.0066, 0.9175], ["Nb", 0.6789, 0.4366, 0.7728], ["N", 0.2172, 0.8434, 0.9644], ["O", 0.5121, 0.8428, 0.8748], ["O", 0.9971, 0.0413, 0.8057], ["O", 0.7419, 0.5373, 0.7045], ["Hf", 0.3115, 0.6752, 0.8838], ["Nb", 0.6837, 0.1863, 0.9371], ["O", 0.6858, 0.5437, 0.9119], ["O", 0.5604, 0.4958, 0.7557], ["Nb", 0.3202, 0.7913, 0.7493], ["Nb", 0.3295, 0.9922, 0.9417], ["O", 0.5777, 0.1608, 0.8124], ["O", 0.8594, 0.5671, 0.764], ["N", 0.8185, 0.1639, 0.6109], ["O", 0.0377, 0.8644, 0.763], ["O", 0.2916, 0.8357, 0.9141], ["O", 0.1759, 0.7208, 0.8682], ["O", 0.793, 0.3404, 0.9172], ["O", 0.7774, 0.3763, 0.6563], ["O", 0.8623, 0.9826, 0.6582], ["Nb", 0.7224, 0.1648, 0.7381], ["Nb", 0.8102, 0.7094, 0.6894], ["O", 0.4151, 0.0139, 0.8571], ["O", 0.1669, 0.8483, 0.8105], ["O", 0.704, 0.3528, 0.6092], ["O", 0.1834, 0.8345, 0.6075], ["O", 0.0063, 0.6712, 0.919], ["Hf", 0.5155, 0.74, 0.835], ["O", 0.1532, 0.6777, 0.7677], ["O", 0.4685, 0.6262, 0.9109], ["O", 0.677, 0.4527, 0.8103]]}, "structure_after_r2scan": {"lattice_angstrom": [[9.567, 5.524, 0.0], [-9.567, 5.524, 0.0], [0.0, 0.0, 49.016]], "sites_fractional": [["Ga", 0.0034, 0.5007, 0.5727], ["Ga", 0.1677, 0.831, 0.5699], ["Ga", 0.0018, 0.0018, 0.572], ["Ga", 0.1658, 0.3332, 0.5738], ["Ga", 0.3337, 0.6637, 0.574], ["Ga", 0.3322, 0.1658, 0.5735], ["Ga", 0.5018, 0.4998, 0.5733], ["Ga", 0.6685, 0.8307, 0.5726], ["Ga", 0.5037, 0.0047, 0.5749], ["Ga", 0.6716, 0.3367, 0.5715], ["Ga", 0.8336, 0.6644, 0.5687], ["Ga", 0.8342, 0.1677, 0.5713], ["N", 0.1705, 0.6654, 0.559], ["N", 0.3373, 0.002, 0.5596], ["N", 0.1682, 0.1682, 0.56], ["N", 0.3328, 0.4976, 0.5599], ["N", 0.5012, 0.8352, 0.5616], ["N", 0.5004, 0.3314, 0.5605], ["N", 0.6653, 0.6654, 0.5581], ["N", 0.8332, 0.999, 0.5593], ["N", 0.6666, 0.1666, 0.5592], ["N", 0.8374, 0.4985, 0.5576], ["N", 0.0033, 0.8368, 0.5585], ["N", 0.0013, 0.3335, 0.5591], ["Ga", 0.1673, 0.6657, 0.5194], ["Ga", 0.335, 0.0012, 0.5197], ["Ga", 0.1672, 0.1675, 0.5199], ["Ga", 0.333, 0.4995, 0.5201], ["Ga", 0.4998, 0.8338, 0.5205], ["Ga", 0.4998, 0.3332, 0.5201], ["Ga", 0.6655, 0.6663, 0.519], ["Ga", 0.833, 0.9996, 0.5195], ["Ga", 0.6661, 0.1662, 0.5195], ["Ga", 0.8342, 0.4992, 0.5186], ["Ga", 0.0007, 0.8345, 0.5189], ["Ga", 0.0006, 0.3338, 0.5196], ["N", 0.0, 0.5, 0.5064], ["N", 0.1667, 0.8333, 0.5064], ["N", 0.0, 0.0, 0.5064], ["N", 0.1667, 0.3333, 0.5064], ["N", 0.3333, 0.6667, 0.5064], ["N", 0.3333, 0.1667, 0.5064], ["N", 0.5, 0.5, 0.5064], ["N", 0.6667, 0.8333, 0.5064], ["N", 0.5, 0.0, 0.5064], ["N", 0.6667, 0.3333, 0.5064], ["N", 0.8333, 0.6667, 0.5064], ["N", 0.8333, 0.1667, 0.5064], ["Ga", 0.0, 0.5, 0.4664], ["Ga", 0.1667, 0.8333, 0.4664], ["Ga", 0.0, 0.0, 0.4664], ["Ga", 0.1667, 0.3333, 0.4664], ["Ga", 0.3333, 0.6667, 0.4664], ["Ga", 0.3333, 0.1667, 0.4664], ["Ga", 0.5, 0.5, 0.4664], ["Ga", 0.6667, 0.8333, 0.4664], ["Ga", 0.5, 0.0, 0.4664], ["Ga", 0.6667, 0.3333, 0.4664], ["Ga", 0.8333, 0.6667, 0.4664], ["Ga", 0.8333, 0.1667, 0.4664], ["N", 0.1667, 0.6667, 0.4534], ["N", 0.3333, 1.0, 0.4534], ["N", 0.1667, 0.1667, 0.4534], ["N", 0.3333, 0.5, 0.4534], ["N", 0.5, 0.8333, 0.4534], ["N", 0.5, 0.3333, 0.4534], ["N", 0.6667, 0.6667, 0.4534], ["N", 0.8333, 1.0, 0.4534], ["N", 0.6667, 0.1667, 0.4534], ["N", 0.8333, 0.5, 0.4534], ["N", 0.0, 0.8333, 0.4534], ["N", 1.0, 0.3333, 0.4534], ["Ga", 0.1667, 0.6667, 0.4135], ["Ga", 0.3333, 1.0, 0.4135], ["Ga", 0.1667, 0.1667, 0.4135], ["Ga", 0.3333, 0.5, 0.4135], ["Ga", 0.5, 0.8333, 0.4135], ["Ga", 0.5, 0.3333, 0.4135], ["Ga", 0.6667, 0.6667, 0.4135], ["Ga", 0.8333, 1.0, 0.4135], ["Ga", 0.6667, 0.1667, 0.4135], ["Ga", 0.8333, 0.5, 0.4135], ["Ga", 0.0, 0.8333, 0.4135], ["Ga", 1.0, 0.3333, 0.4135], ["N", 0.0, 0.5, 0.4004], ["N", 0.1667, 0.8333, 0.4004], ["N", 0.0, 0.0, 0.4004], ["N", 0.1667, 0.3333, 0.4004], ["N", 0.3333, 0.6667, 0.4004], ["N", 0.3333, 0.1667, 0.4004], ["N", 0.5, 0.5, 0.4004], ["N", 0.6667, 0.8333, 0.4004], ["N", 0.5, 0.0, 0.4004], ["N", 0.6667, 0.3333, 0.4004], ["N", 0.8333, 0.6667, 0.4004], ["N", 0.8333, 0.1667, 0.4004], ["Ga", 0.0, 0.5, 0.3605], ["Ga", 0.1667, 0.8333, 0.3605], ["Ga", 0.0, 0.0, 0.3605], ["Ga", 0.1667, 0.3333, 0.3605], ["Ga", 0.3333, 0.6667, 0.3605], ["Ga", 0.3333, 0.1667, 0.3605], ["Ga", 0.5, 0.5, 0.3605], ["Ga", 0.6667, 0.8333, 0.3605], ["Ga", 0.5, 0.0, 0.3605], ["Ga", 0.6667, 0.3333, 0.3605], ["Ga", 0.8333, 0.6667, 0.3605], ["Ga", 0.8333, 0.1667, 0.3605], ["N", 0.1667, 0.6667, 0.3474], ["N", 0.3333, 1.0, 0.3474], ["N", 0.1667, 0.1667, 0.3474], ["N", 0.3333, 0.5, 0.3474], ["N", 0.5, 0.8333, 0.3474], ["N", 0.5, 0.3333, 0.3474], ["N", 0.6667, 0.6667, 0.3474], ["N", 0.8333, 1.0, 0.3474], ["N", 0.6667, 0.1667, 0.3474], ["N", 0.8333, 0.5, 0.3474], ["N", 0.0, 0.8333, 0.3474], ["N", 1.0, 0.3333, 0.3474], ["H", 0.3333, 1.0, 0.3266], ["H", 0.1667, 0.1667, 0.3266], ["H", 0.3333, 0.5, 0.3266], ["H", 0.5, 0.8333, 0.3266], ["H", 0.6667, 0.6667, 0.3266], ["H", 0.6667, 0.1667, 0.3266], ["H", 0.8333, 0.5, 0.3266], ["H", 0.0, 0.8333, 0.3266], ["H", 1.0, 0.3333, 0.3266], ["Ga", 0.9958, 0.501, 0.0003], ["Ga", 0.1692, 0.8346, 0.0013], ["Ga", 0.9988, 0.0017, 0.9998], ["Ga", 0.1662, 0.332, 0.9996], ["Ga", 0.3294, 0.662, 0.0008], ["Ga", 0.33, 0.1651, 0.9998], ["Ga", 0.4992, 0.5025, 0.9998], ["Ga", 0.6677, 0.8351, 0.9997], ["Ga", 0.4995, 0.0042, 0.0005], ["Ga", 0.6675, 0.3352, 0.0], ["Ga", 0.8307, 0.6666, 0.0002], ["Ga", 0.8315, 0.1656, 0.9998], ["N", 0.1645, 0.6648, 0.0139], ["N", 0.3344, 0.0034, 0.0142], ["N", 0.1659, 0.1668, 0.0132], ["N", 0.3314, 0.4973, 0.0137], ["N", 0.4975, 0.8337, 0.0117], ["N", 0.4984, 0.3337, 0.0117], ["N", 0.664, 0.668, 0.0131], ["N", 0.8332, 0.0015, 0.0135], ["N", 0.6674, 0.1683, 0.0134], ["N", 0.8314, 0.5004, 0.014], ["N", 0.0002, 0.835, 0.0124], ["N", 0.9993, 0.3338, 0.0118], ["Ga", 0.1662, 0.6662, 0.0532], ["Ga", 0.3337, 0.0008, 0.0534], ["Ga", 0.1667, 0.1667, 0.0528], ["Ga", 0.333, 0.4993, 0.0531], ["Ga", 0.4998, 0.8335, 0.0524], ["Ga", 0.4997, 0.3333, 0.0523], ["Ga", 0.6662, 0.6668, 0.0528], ["Ga", 0.8335, 0.0004, 0.0529], ["Ga", 0.6671, 0.1671, 0.0529], ["Ga", 0.8332, 0.5001, 0.0532], ["Ga", 0.9999, 0.8337, 0.0526], ["Ga", 0.0, 0.3334, 0.0524], ["N", 0.0, 0.5, 0.066], ["N", 0.1667, 0.8333, 0.066], ["N", 0.0, 0.0, 0.066], ["N", 0.1667, 0.3333, 0.066], ["N", 0.3333, 0.6667, 0.066], ["N", 0.3333, 0.1667, 0.066], ["N", 0.5, 0.5, 0.066], ["N", 0.6667, 0.8333, 0.066], ["N", 0.5, 0.0, 0.066], ["N", 0.6667, 0.3333, 0.066], ["N", 0.8333, 0.6667, 0.066], ["N", 0.8333, 0.1667, 0.066], ["Ga", 0.0, 0.5, 0.106], ["Ga", 0.1667, 0.8333, 0.106], ["Ga", 0.0, 0.0, 0.106], ["Ga", 0.1667, 0.3333, 0.106], ["Ga", 0.3333, 0.6667, 0.106], ["Ga", 0.3333, 0.1667, 0.106], ["Ga", 0.5, 0.5, 0.106], ["Ga", 0.6667, 0.8333, 0.106], ["Ga", 0.5, 0.0, 0.106], ["Ga", 0.6667, 0.3333, 0.106], ["Ga", 0.8333, 0.6667, 0.106], ["Ga", 0.8333, 0.1667, 0.106], ["N", 0.1667, 0.6667, 0.119], ["N", 0.3333, 1.0, 0.119], ["N", 0.1667, 0.1667, 0.119], ["N", 0.3333, 0.5, 0.119], ["N", 0.5, 0.8333, 0.119], ["N", 0.5, 0.3333, 0.119], ["N", 0.6667, 0.6667, 0.119], ["N", 0.8333, 1.0, 0.119], ["N", 0.6667, 0.1667, 0.119], ["N", 0.8333, 0.5, 0.119], ["N", 0.0, 0.8333, 0.119], ["N", 1.0, 0.3333, 0.119], ["Ga", 0.1667, 0.6667, 0.159], ["Ga", 0.3333, 1.0, 0.159], ["Ga", 0.1667, 0.1667, 0.159], ["Ga", 0.3333, 0.5, 0.159], ["Ga", 0.5, 0.8333, 0.159], ["Ga", 0.5, 0.3333, 0.159], ["Ga", 0.6667, 0.6667, 0.159], ["Ga", 0.8333, 1.0, 0.159], ["Ga", 0.6667, 0.1667, 0.159], ["Ga", 0.8333, 0.5, 0.159], ["Ga", 0.0, 0.8333, 0.159], ["Ga", 1.0, 0.3333, 0.159], ["N", 0.0, 0.5, 0.172], ["N", 0.1667, 0.8333, 0.172], ["N", 0.0, 0.0, 0.172], ["N", 0.1667, 0.3333, 0.172], ["N", 0.3333, 0.6667, 0.172], ["N", 0.3333, 0.1667, 0.172], ["N", 0.5, 0.5, 0.172], ["N", 0.6667, 0.8333, 0.172], ["N", 0.5, 0.0, 0.172], ["N", 0.6667, 0.3333, 0.172], ["N", 0.8333, 0.6667, 0.172], ["N", 0.8333, 0.1667, 0.172], ["Ga", 0.0, 0.5, 0.2119], ["Ga", 0.1667, 0.8333, 0.2119], ["Ga", 0.0, 0.0, 0.2119], ["Ga", 0.1667, 0.3333, 0.2119], ["Ga", 0.3333, 0.6667, 0.2119], ["Ga", 0.3333, 0.1667, 0.2119], ["Ga", 0.5, 0.5, 0.2119], ["Ga", 0.6667, 0.8333, 0.2119], ["Ga", 0.5, 0.0, 0.2119], ["Ga", 0.6667, 0.3333, 0.2119], ["Ga", 0.8333, 0.6667, 0.2119], ["Ga", 0.8333, 0.1667, 0.2119], ["N", 0.1667, 0.6667, 0.225], ["N", 0.3333, 1.0, 0.225], ["N", 0.1667, 0.1667, 0.225], ["N", 0.3333, 0.5, 0.225], ["N", 0.5, 0.8333, 0.225], ["N", 0.5, 0.3333, 0.225], ["N", 0.6667, 0.6667, 0.225], ["N", 0.8333, 1.0, 0.225], ["N", 0.6667, 0.1667, 0.225], ["N", 0.8333, 0.5, 0.225], ["N", 0.0, 0.8333, 0.225], ["N", 1.0, 0.3333, 0.225], ["H", 0.3333, 1.0, 0.2458], ["H", 0.1667, 0.1667, 0.2458], ["H", 0.3333, 0.5, 0.2458], ["H", 0.5, 0.8333, 0.2458], ["H", 0.6667, 0.6667, 0.2458], ["H", 0.6667, 0.1667, 0.2458], ["H", 0.8333, 0.5, 0.2458], ["H", 0.0, 0.8333, 0.2458], ["H", 1.0, 0.3333, 0.2458], ["O", 0.8906, 0.3567, 0.8183], ["O", 0.897, 0.7164, 0.8138], ["Nb", 0.692, 0.1848, 0.631], ["O", 0.3466, 0.5877, 0.8538], ["Nb", 0.8055, 0.9879, 0.9361], ["O", 0.271, 0.8107, 0.7128], ["N", 0.6893, 0.034, 0.9162], ["Hf", 0.4058, 0.9912, 0.8118], ["O", 0.4998, 0.6187, 0.8016], ["O", 0.0105, 0.5716, 0.7009], ["O", 0.1791, 0.3216, 0.9616], ["O", 0.9301, 0.6915, 0.656], ["O", 0.5037, 0.0469, 0.9631], ["O", 0.3302, 0.5125, 0.6558], ["Nb", 0.7855, 0.6149, 0.8454], ["O", 0.1648, 0.6427, 0.6578], ["O", 0.912, 0.7188, 0.8717], ["N", 0.0143, 0.513, 0.6116], ["O", 0.9981, 0.0289, 0.9625], ["Hf", 0.8143, 0.3886, 0.6968], ["Nb", 0.8194, 0.9708, 0.7905], ["O", 0.7408, 0.8095, 0.7042], ["N", 0.6454, 0.6574, 0.8581], ["O", 0.2872, 0.3207, 0.9181], ["Nb", 0.7326, 0.297, 0.8344], ["O", 0.5043, 0.1142, 0.9132], ["Hf", 0.1586, 0.6604, 0.9416], ["O", 0.6911, 0.8629, 0.9629], ["O", 0.3045, 0.1322, 0.6115], ["Nb", 0.6989, 0.9365, 0.6822], ["O", 0.7853, 0.84, 0.9111], ["O", 0.8124, 0.6462, 0.9639], ["O", 0.3137, 0.13, 0.8165], ["O", 0.6653, 0.2671, 0.7628], ["Nb", 0.1729, 0.4986, 0.6391], ["O", 0.6881, 0.3399, 0.9626], ["Nb", 0.0206, 0.7317, 0.7827], ["O", 0.1201, 0.9728, 0.8604], ["O", 0.4246, 0.8293, 0.8183], ["Nb", 0.551, 0.6516, 0.7661], ["N", 0.8401, 0.6562, 0.6062], ["O", 0.7374, 0.1142, 0.6627], ["O", 0.7494, 0.4424, 0.8595], ["Nb", 0.6473, 0.6684, 0.8977], ["O", 0.4127, 0.9565, 0.7691], ["Hf", 0.8219, 0.5217, 0.9378], ["O", 0.6443, 0.2368, 0.7111], ["O", 0.2469, 0.9299, 0.6622], ["Nb", 0.3142, 0.9845, 0.6274], ["O", 0.3011, 0.1347, 0.9617], ["Nb", 0.1352, 0.0038, 0.8236], ["O", 0.7343, 0.8016, 0.7684], ["Nb", 0.1459, 0.1496, 0.9352], ["O", 0.6531, 0.9959, 0.7146], ["O", 0.9901, 0.5221, 0.9626], ["O", 0.5051, 0.5086, 0.6101], ["Nb", 0.1262, 0.7451, 0.6868], ["O", 0.9924, 0.1208, 0.9164], ["O", 0.004, 0.8124, 0.7005], ["Hf", 0.5027, 0.6423, 0.6347], ["O", 0.6913, 0.6788, 0.6562], ["O", 0.208, 0.5445, 0.9156], ["Nb", 0.8739, 0.5332, 0.6277], ["O", 0.4702, 0.5055, 0.9624], ["O", 0.8121, 0.1539, 0.9617], ["O", 0.0364, 0.3337, 0.6573], ["N", 0.4301, 0.7001, 0.7486], ["N", 0.5114, 0.041, 0.6156], ["Nb", 0.5497, 0.0297, 0.8817], ["Nb", 0.331, 0.4839, 0.939], ["O", 0.7068, 0.9082, 0.8203], ["O", 0.7059, 0.1601, 0.8635], ["O", 0.1327, 0.3185, 0.6113], ["O", 0.6764, 0.8072, 0.6106], ["O", 0.2959, 0.6171, 0.9639], ["O", 0.8901, 0.2908, 0.7226], ["O", 0.5466, 0.8169, 0.6639], ["Hf", 0.8433, 0.8123, 0.629], ["O", 0.3381, 0.6413, 0.6117], ["Hf", 0.1061, 0.8239, 0.8883], ["O", 0.9819, 0.001, 0.6103], ["Hf", 0.9713, 0.1617, 0.6343], ["N", 0.7844, 0.0896, 0.7697], ["O", 0.1818, 0.0063, 0.9178], ["Nb", 0.685, 0.4328, 0.7734], ["N", 0.2174, 0.8431, 0.9642], ["O", 0.5126, 0.8397, 0.8747], ["O", 0.0057, 0.0447, 0.8059], ["O", 0.7478, 0.5325, 0.7045], ["Hf", 0.3105, 0.675, 0.8834], ["Nb", 0.6838, 0.1853, 0.9374], ["O", 0.6853, 0.539, 0.9116], ["O", 0.5634, 0.4879, 0.7568], ["Nb", 0.3267, 0.793, 0.7494], ["Nb", 0.3303, 0.993, 0.9416], ["O", 0.5909, 0.158, 0.8126], ["O", 0.8649, 0.5658, 0.7647], ["N", 0.823, 0.165, 0.6102], ["O", 0.0318, 0.8662, 0.7634], ["O", 0.2936, 0.8369, 0.9139], ["O", 0.1752, 0.7216, 0.8679], ["O", 0.795, 0.3385, 0.9173], ["O", 0.7839, 0.3728, 0.6563], ["O", 0.8726, 0.9752, 0.6588], ["Nb", 0.7273, 0.1606, 0.7386], ["Nb", 0.8146, 0.7045, 0.6894], ["O", 0.4196, 0.0131, 0.8568], ["O", 0.1736, 0.8624, 0.81], ["O", 0.7077, 0.3509, 0.6092], ["O", 0.1906, 0.835, 0.6074], ["O", 0.0065, 0.6705, 0.9188], ["Hf", 0.5152, 0.7352, 0.8349], ["O", 0.16, 0.6871, 0.7683], ["O", 0.4671, 0.6207, 0.9108], ["O", 0.6824, 0.4428, 0.811]]}, "definitions": "The barrier for holes is the channel's valence edge less the insulator's, and that for electrons is the insulator's conduction edge less the channel's. By our own rule, the glass's valence edge passes over one filled level for every 20 anions, which in oxides usually puts it 0.2 to 0.7 eV under the highest, and with nitrogen can put it further. Its conduction edge passes over up to as many empty levels that are spread over fewer than ten atoms.", "run_times": ["r²SCAN and HSE06 on the channel's crystal (4 atoms): 11 s on 16 vCPUs (Intel Xeon).", "melt, quench and vibrations of the glass with PET-MAD, 6 runs (97 atoms): 1,223 to 1,701 s each on 4 vCPUs (AMD EPYC).", "r²SCAN relaxation of the glass in the DFT code, 6 runs (97 atoms): 277 to 909 s each on 16 vCPUs (Intel Xeon).", "levels of the glass in the DFT code, once with HSE06 and twice with dielectric-dependent PBE0, 6 runs (97 atoms): 410 to 1,026 s each on 16 vCPUs (AMD EPYC, Intel Xeon).", "melt and quench of the insulator on the channel with PET-MAD, 10 runs (283 atoms): 596 to 1,910 s each on 16 vCPUs (AMD EPYC, Intel Xeon).", "r²SCAN relaxation of the stack in the DFT code, 10 runs (373 atoms): 448 to 1,454 s each on 16 vCPUs (Intel Xeon)."]}